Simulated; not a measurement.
{"formula": "CaLa2S4", "space_group": "I-42d", "property": "electronic permittivity and Born charges", "method": {"name": "HSE06 perturbation theory, with the ions held, on the structure from r²SCAN", "program": "dft", "known_error": "In our tests of HSE06 on 19 crystals without moments, the electronic permittivity was typically 2% from the measured one, and at worst 35% too low."}, "notes": ["Those differ slightly, which adds to the error of any difference between the runs, and can by itself fail a check.", "The indices and the reflectance, at normal incidence, hold well below the gap and above the vibrations, and the polarisability is by Clausius and Mossotti's relation. A single permittivity is a mean over directions, and the single index and the reflectance follow from the mean electronic permittivity. The principal indices are listed lowest first, and the birefringence is their spread.", "Tensors have x along a and y in the plane of a and b, and a Born tensor is that of the atom at its site's listed position, with a row for each direction of the field.", "The structure's stability wasn't tested in HSE06.", "The remaining notes are on the crystal's structure and ground state.", "The gap in r²SCAN is typically 20 to 30% too narrow, by our tests."], "caution": "Some of these results are doubtful; see the notes after them.", "structure": {"cell": {"a": 8.686, "c": 8.749}, "sites": [["Ca", "4a", 0, 0, 0], ["La", "8d", 0.3689, 0.25, 0.125], ["S", "16e", 0.0721, 0.181, 0.3041]], "relaxed_in": "r²SCAN", "starting_structure": "a calculated one from the Materials Project"}, "values": {"electronic_permittivity": 6.3, "refractive_index": 2.51, "principal_refractive_indices": [2.505, 2.505, 2.517], "birefringence": 0.011, "reflectance_below_the_gap": 0.185, "electronic_polarisability_Å3_per_formula_unit": 25.2, "electronic_permittivity_tensor": [[6.28, 0, 0], [0, 6.28, 0], [0, 0, 6.33]], "born_charges_e": [{"site": "Ca", "mean": 2.58, "tensor": [[2.49, 0.04, 0], [-0.04, 2.49, 0], [0, 0, 2.77]]}, {"site": "La", "mean": 4.08, "tensor": [[3.91, 0, 0], [0, 4.34, -0.14], [0, -0.21, 4.01]]}, {"site": "S", "mean": -2.69, "tensor": [[-3.03, 0.08, 0.24], [0.09, -2.33, -0.14], [0.37, -0.03, -2.7]]}]}, "measured": ["Measured on CaLa2S4 (I-43d): refractive index 2.6 (single crystal, long-wavelength electronic limit n_inf, extrapolated)."], "ground_state": {"method": "r²SCAN", "program": "dft", "energy_above_hull_meV_per_atom": 14, "magnetic_order": "none"}, "notes_on_the_results": {"notes": ["The field's k-mesh was a little too coarse. So HSE06's response is corrected by two thirds of the change that r²SCAN shows from that mesh to a converged one, since HSE06's electronic permittivity changed by about that share in our tests. Uncorrected, the mean electronic permittivity is 6.17."]}, "run_times": {"this_property": ["HSE06 single point (14 atoms, 16 k-points): 22 s on 16 vCPUs (Intel Xeon).", "HSE06 DFPT permittivity and Born charges with their ground state (14 atoms, 16 k-points): 7.2 min on 16 vCPUs (Intel Xeon).", "r²SCAN DFPT permittivity and Born charges with their ground state (14 atoms, 16 k-points): 92 s on 4 vCPUs (Intel Xeon).", "r²SCAN DFPT permittivity and Born charges with their ground state (14 atoms, 45 k-points, further k-points of its own for the field's response): 39 s on 4 vCPUs (Intel Xeon 6975P-C).", "Together these used 2.2 vCPU-hours."]}}